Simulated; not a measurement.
{"formula": "Cs5BiH2", "space_group": "Cmcm", "property": "electric field gradients and quadrupole couplings", "method": {"name": "r²SCAN+rVV10", "program": "dft", "known_error": "In our tests on 74 crystals, 83 quadrupole couplings of various elements lay typically 10% from the measured ones, and within 25% four times in five, though small ones can be far off."}, "notes": ["The gradients are for atoms at rest. Vzz is the tensor's principal value of largest size. A coupling is the size of eQVzz/h, for the isotope's tabulated quadrupole moment Q (Stone, IAEA, INDC(NDS)-0833, 2021, and for Bi arXiv:2503.19488). A site's number counts its element's sites in the structure's order. The gradients are calculated with harder PAW data than usual, which can change the gradients at elements other than Bi by about a tenth.", "Spin–orbit coupling is left out, which can move the gradients at and beside Bi. In our tests it moved some heavy elements' by next to nothing, and Bi's in Bi₂Se₃ by over half.", "Our tests had no ²H.", "The remaining notes are on the crystal's structure and ground state.", "Without spin–orbit coupling, the gap in r²SCAN+rVV10 of a compound of Pb, Bi or Po can be far wider than the real one, as it is in PbTe and Bi₂Te₃.", "With spin–orbit coupling a gap in r²SCAN+rVV10 is usually too narrow, so it needn't be nearer the real one than the gap without."], "caution": "Some of these results are doubtful; see the notes after them.", "structure": {"cell": {"a": 6.502, "b": 14.157, "c": 15.276}, "sites": [["Cs", "4c", 0, 0.2068, 0.25], ["Cs", "8f", 0, 0.0445, 0.6214], ["Cs", "8f", 0, 0.3522, 0.5315], ["Bi", "4c", 0, 0.4938, 0.25], ["H", "8f", 0, 0.1553, 0.0458]], "relaxed_in": "r²SCAN+rVV10", "starting_structure": "a calculated one from the Alexandria database"}, "values": {"sites": {"Cs1": {"Vzz_1e21_V_per_m2": 4.55, "asymmetry": 0.12, "isotope": "133Cs", "quadrupole_coupling_size_MHz": 0.377, "highest_NQR_line_MHz": 0.081}, "Cs2": {"Vzz_1e21_V_per_m2": 6.31, "asymmetry": 0.61, "isotope": "133Cs", "quadrupole_coupling_size_MHz": 0.523, "highest_NQR_line_MHz": 0.108}, "Cs3": {"Vzz_1e21_V_per_m2": 9.96, "asymmetry": 0.94, "isotope": "133Cs", "quadrupole_coupling_size_MHz": 0.826, "highest_NQR_line_MHz": 0.16}, "Bi": {"Vzz_1e21_V_per_m2": 24.6, "asymmetry": 0.78, "Vzz_axis": "along b", "isotope": "209Bi", "quadrupole_coupling_size_MHz": 251, "highest_NQR_line_MHz": 39.6}, "H": {"Vzz_1e21_V_per_m2": -0.035, "asymmetry": 0.68, "isotope": "2H", "quadrupole_coupling_size_MHz": 0.0024, "highest_NQR_line_MHz": 0.0022}}}, "ground_state": {"method": "r²SCAN+rVV10", "program": "dft", "energy_above_hull_meV_per_atom": 43, "magnetic_order": "none"}, "notes_on_the_results": {"notes": ["By Löwdin's projections, Bi's p orbital along the axis of Vzz holds 1.28 electrons, and the two across it 1.30 each on average. These counts move charge from anions to cations, so they compare only between sites with like neighbours, and to about 0.03 electron. In our tests an imbalance of under 0.2 electron followed the gradient poorly.", "Where the asymmetry is near 1, Vzz's sign and axis say little."]}, "run_times": {"this_property": ["r²SCAN+rVV10 single point with electric field gradients (16 atoms, 81 k-points, 800 eV cutoff): 45 s on 16 vCPUs (Intel Xeon).", "r²SCAN+rVV10 single point (16 atoms, 81 k-points): 27 s on 16 vCPUs (Intel Xeon).", "Together these used 19 vCPU-minutes."]}}